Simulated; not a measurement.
{"fragment": "CH3CH2C", "formula": "C3H5", "face": "ZrSi₂(021)", "about": "Part of a network of reactions for the thermal atomic layer deposition of ZrSi2 on itself. The slab was cut from the crystal at rev-vdW-DF2's lattice (a = 3.698, b = 14.789, c = 3.674 Å), and is 8.9 Å thick, with its lowest 56% of atoms held and Si outermost. In rev-vdW-DF2 it had the lowest surface energy, by only 2.8%, of 36 endings of 9 low-index faces that aren't polar, each in its smallest cell, at chemical potentials midway between those of the film's equilibria with its two neighbouring solids. In rev-vdW-DF2's tests of this slab with Cl, CO and an adatom, a finer k-mesh than the energies' moved an energy of adsorption by up to 0.02 eV (1.3%), a wider cell (where the site was the same) by 0.03 eV (2.3%), and more held layers by 0.10 eV (7.1%), where the percentages are of those energies' mean size. By rev-vdW-DF2's static energies this ending would take up more Si even at the film's Si-poor limit, so a lone fragment here binds to a face that would probably be partly covered.", "method": "Plane-wave PAW DFT. rev-vdW-DF2 made the structures and vibrations, from starts that learned potentials proposed, and r²SCAN+rVV10, optB88-vdW and RPBE are single points on those structures. optB88-vdW is close kin to rev-vdW-DF2, so their agreement shows little, and RPBE has no dispersion, so it binds large fragments too weakly. A star marks what is adsorbed. Each fragment is alone in its cell on a clean face, where a film that grows is crowded and rough. Energies are electronic, with no zero-point energy unless they say so. The slab is Zr18Si36, with its lowest 30 atoms held, in a cell of 0.92 nm² by 25 Å, with a dipole correction. Its k-mesh is 2×2 shifted for structures and 3×3 for energies, which are extrapolated from a Gaussian smearing of 0.2 eV. Each energy had a search for lower electronic states. rev-vdW-DF2's also tested for a magnet, and the other methods have spin only where it found one. Free molecules and solids were relaxed in rev-vdW-DF2 too, in cells and meshes of their own, and each method has one cutoff for them and the slab. Atoms count as bonded within 1.22 times the sum of their covalent radii plus 0.1 Å, and hollows of different stacking aren't told apart. Wavenumbers are with the slab held still, so by the reduced mass the stretch of a bond to one of its atoms is too low, by up to about half where that atom is much the lighter.", "search": "The learned potential PET-MAD relaxed 112 starts, which were made by docking it at random sites. It then tried 64 changes to the lowest. Another learned potential relaxed 144 more starts. DFT relaxed 5 of the proposed structures.", "known_errors": ["Against 9 binding energies of H, O and small molecules on Ru, Rh and Ir, derived from measurements, the mean absolute error was 0.33 eV (29% of the mean size) in rev-vdW-DF2, 0.49 (43%) in r²SCAN+rVV10, 0.33 (29%) in optB88-vdW and 0.29 (25%) in RPBE. In rev-vdW-DF2, all of them were too strong. RPBE's error is mostly that of NH₃ and two alkanes, which it binds too weakly or not at all. In rev-vdW-DF2, 7 differences between them of over 0.2 eV (0.61 on average) were 25% off, and 100% had the right sign. So rev-vdW-DF2 missed our pass mark (0.2 eV and 25%, with differences under 50% off and 85% right in sign). Trends between faces are barely tested. No measured case had a halogen, a precursor or a large ligand, or was on Mo or a compound.", "A random 75 early fragments were searched again, about three times as hard and from another seed. In rev-vdW-DF2 that found a state over 0.1 eV lower (3% of a mean formation energy) in 6 of them, by at most 0.8 eV. The larger ones among them had had about 50 to 65 starts on PET-MAD, where later ones have 112."], "first_starts_that_became_something_else_on_PET-MAD": {"CH3CCH* + H*": 1}, "formation_energy_eV": {"reaction": "3 CH4(g) → CH3CH2C* + 3.5 H2(g)", "rev-vdW-DF2": 1.95, "r²SCAN+rVV10": 2.19, "optB88-vdW": 1.95, "RPBE": 2.89, "range": "0.94 eV, 42% of their mean size (0.24 eV without RPBE)", "signs": "agree"}, "in_rev-vdW-DF2": {"bonded": "C to 2 Si and 2 Zr", "bonds_to_the_slab_Å": {"C1–Si(s)": [1.89, 1.93], "C1–Zr(s)": [2.53, 2.6]}, "own_bonds_Å": {"C1–C2": 1.56, "C2–H3": 1.11, "C2–H4": 1.1, "C2–C5": 1.53, "C5–H6": 1.1, "C5–H7": 1.1, "C5–H8": 1.1}, "bader_charge_e": -1.7, "bader_charges_e": {"C1": -1.75, "C2": 0.06, "H3": -0.01, "H4": 0.0, "C5": 0.02, "H6": -0.01, "H7": -0.01, "H8": -0.0}, "work_function_eV": {"clean": 4.95, "with_it": 4.5}, "d_band_centre_of_the_bonded_atoms_when_clean_eV": 1.29, "largest_move_of_a_slab_atom_Å": 0.15, "wavenumbers_cm-1": "53 76 167 194 270 298 472 595 769 856 1000 1042 1062 1239 1277 1355 1425 1436 1442 2891 2924 2937 2988 3002", "poses_and_their_eV_above_it_on_the_structures_mesh": [["C to 2 Si and 2 Zr", 0.0], ["C to 2 Si and 2 Zr", 0.1], ["C to 1 Si and 2 Zr", 0.52]], "structure_Å": "C1 0.00 0.00 0.41; C2 -0.14 0.04 1.96; H3 0.48 -0.76 2.41; H4 -1.18 -0.20 2.24; C5 0.26 1.39 2.57; H6 -0.39 2.19 2.20; H7 1.30 1.65 2.31; H8 0.18 1.36 3.67; Zr(s) 1.32 1.44 -1.30; Zr(s) -0.79 -1.69 -1.30; Si(s) -1.38 0.98 -0.44; Si(s) 1.60 -1.02 0.03"}, "run_times": ["a search for a fragment's poses with the learned potential PET-MAD (62 atoms): 244 s on 16 vCPUs (AMD EPYC).", "relaxations with a learned potential, and not DFT (62 atoms): 26 s on one shared H100.", "rev-vdW-DF2 relaxation of a slab, 6 runs (54 to 62 atoms): 18 to 216 s each on 16 vCPUs (AMD EPYC, Intel Xeon).", "rev-vdW-DF2 single point on a slab, with a search for lower electronic states, 3 runs (54 to 62 atoms): 11 to 125 s each on 16 vCPUs (AMD EPYC).", "r²SCAN+rVV10 single point on a slab, with a search for lower electronic states, 2 runs (54 to 62 atoms): 79 to 105 s each on 16 vCPUs (Intel Xeon).", "optB88-vdW single point on a slab, with a search for lower electronic states, 2 runs (54 to 62 atoms): 23 to 50 s each on 16 vCPUs (AMD EPYC, Intel Xeon).", "RPBE single point on a slab, with a search for lower electronic states, 2 runs (54 to 62 atoms): 16 to 24 s each on 16 vCPUs (AMD EPYC).", "rev-vdW-DF2 force constants of an adsorbate by finite differences in the DFT code, 2 runs (62 atoms): 182 to 507 s each on 16 vCPUs (AMD EPYC, Intel Xeon)."]}